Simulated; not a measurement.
{"formula": "V4Mo3Cr", "space_group": "P4/mmm", "property": "orbital make-up of the electronic states", "method": {"name": "r²SCAN, with Löwdin's projections of the states", "program": "our DFT code", "known_error": "In our tests on 61 crystals, our DFT code and VASP agreed within 0.05 eV on a centre and 1 point on a share nine times in ten, but another choice of orbitals often changes a share by 10 to 60% of itself, and typically moves a centre by 0.1 eV, or by 0.3 for an early metal's d and 0.7 for a metal's p."}, "notes": ["Our DFT code projects the states on free atoms' orbitals, made orthogonal by Löwdin's method, and our own script averages over energy, so counts and shares are approximate.", "A shell's centre is the mean energy of the middle 80% of its filled states, over all its element's atoms, and its marks are the means around their 10% and 90% points. Its count includes its share of the bonds, so a formally empty shell has one too.", "Energies are from the Fermi level, and states are counted down to −17 eV. A shell may have gaps between its marks, so its centre is a mean and needn't be a level. Weight in a distant band can pull a mark far out, and the centre too.", "Densities of states are of both spins, and are converged to about 5%, except beside narrow peaks and in dips. Those at the Fermi level are averaged over about 0.1 eV, so beside a steep edge they take in its tail.", "The rest of the states lies in shells that aren't named, such as most elements' outer s, or in no orbital, as between the atoms. Most metals' empty p shells aren't projected on, so their neighbours' counts and shares take in part of that weight.", "The remaining notes are on the crystal's structure and ground state.", "r²SCAN puts the magnetic metals Cr, Fe and Co too low in energy beside many of their compounds, so one that has been made can seem unstable, most of all where that element is among its competing phases.", "r²SCAN can give a metal moments that are too large, or that the real one lacks, and can choose the wrong order."], "caution": "The crystal's structure or ground state is in some doubt; see the notes after the results.", "structure": {"cell": {"a": 3.03, "c": 12.145}, "sites": [["V", "2g", 0, 0, 0.1269], ["V", "2g", 0, 0, 0.3799], ["Mo", "1c", 0.5, 0.5, 0], ["Mo", "2h", 0.5, 0.5, 0.2535], ["Cr", "1d", 0.5, 0.5, 0.5]], "relaxed_in": "r²SCAN", "starting_structure": "a calculated one from the Alexandria database"}, "values": {"filled_shells": {"V 3d": {"electrons_per_atom": 3.9, "centre_eV": -1.61, "lower_mark_eV": -3.4, "upper_mark_eV": -0.4}, "Mo 4d": {"electrons_per_atom": 5.4, "centre_eV": -2.18, "lower_mark_eV": -3.8, "upper_mark_eV": -0.6}, "Cr 3d": {"electrons_per_atom": 5.2, "centre_eV": -1.6, "lower_mark_eV": -3.1, "upper_mark_eV": -0.5}}, "states_at_the_fermi_level_per_eV_per_atom": 0.78, "mean_states_per_eV_per_atom_in_ranges_from_the_fermi_level": {"−1.5 to 0 eV": 1.46, "−0.3 to 0 eV": 1.05, "0 to 0.3 eV": 0.62, "0 to 1.5 eV": 0.59}, "shares_at_the_fermi_level_percent": {"V 3d": 47, "Mo 4d": 25, "Cr 3d": 11, "the rest": 17}, "states_at_the_fermi_level_per_eV_per_atom_of_its_element": {"V 3d": 0.74, "Mo 4d": 0.52, "Cr 3d": 0.67}}, "ground_state": {"method": "r²SCAN", "program": "our DFT code", "energy_above_hull_meV_per_atom": 34, "magnetic_order": "ferrimagnetic", "kind_of_order_is_decided_in_this_method": false}, "notes_on_the_results": {"notes": ["Within 1.5 eV of the Fermi level the density of states, per eV and atom and averaged over about 0.1 eV, is highest (1.71) at −0.65 eV. Within 1.5 eV of the Fermi level it is lowest (0.39) at +0.45 eV.", "The remaining notes are on the crystal's structure and ground state.", "The magnetic order is undecided, since the lowest states are too close to rank with confidence."]}, "run_times": {"this_property": ["Our DFT code, r²SCAN single point with density of states (8 atoms, 432 k-points, 2,904-point k-mesh for the density of states, spin-polarised): 43 s on 16 vCPUs (AMD EPYC)."]}}